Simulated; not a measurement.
{"step": "Rh(hfac)* → Rh(CF3C(O)CC(CF3)O)* + H*", "abbreviations": {"hfac": "hexafluoroacetylacetonate, C5HO2F6"}, "face": "Rh(100)", "about": "Part of a network of reactions for the thermal atomic layer deposition of Rh on itself. The slab was cut from the crystal at rev-vdW-DF2's lattice (a = 3.811 Å), and is 7.6 Å thick, with its lowest 60% of atoms held. In rev-vdW-DF2 its surface energy is 14% above that of the lowest face that was tried, (111). In rev-vdW-DF2's tests of this slab with Cl, CO and an adatom, a finer k-mesh than the energies' moved an energy of adsorption by up to 0.01 eV (0.6%), a wider cell (where the site was the same) by 0.007 eV (0.4%), and more held layers by 0.02 eV (1.1%), where the percentages are of those energies' mean size.", "method": "Plane-wave PAW DFT in our DFT code. rev-vdW-DF2 made the structures and vibrations, from starts that learned potentials proposed, and r²SCAN+rVV10, optB88-vdW and RPBE are single points on those structures. optB88-vdW is close kin to rev-vdW-DF2, so their agreement shows little, and RPBE has no dispersion, so it binds large fragments too weakly. A star marks what is adsorbed. Each fragment is alone in its cell on a clean face, where a film that grows is crowded and rough. Energies are electronic, with no zero-point energy unless they say so. The slab is Rh125, with its lowest 75 atoms held, in a cell of 1.82 nm² by 25 Å, with a dipole correction. Its k-mesh is 2×2 shifted for structures and 3×3 shifted for energies, which are extrapolated from a Gaussian smearing of 0.2 eV. Each energy had a search for lower electronic states. rev-vdW-DF2's also tested for a magnet, and the other methods have spin only where it found one. Wavenumbers are with the slab held still, so by the reduced mass the stretch of a bond to one of its atoms is too low, by up to about half where that atom is much the lighter. Reactants and products are each at their lowest found, and apart, from runs that aren't among those timed here. Atoms count as bonded within 1.22 times the sum of their covalent radii plus 0.1 Å, and hollows of different stacking aren't told apart.", "search": "The learned potential PET-MAD began 18 scans and 40 guesses with the bonds half made, and refined the lowest, which it also tried at 24 other places. Another learned potential climbed from 32 copies of the lowest tops. A second search began from a low pose of Rh(hfac)* that DFT had relaxed, and DFT also tried pulling that apart. DFT tried 2 of the lowest paths, and a lower one may exist. Moves between sites and conformers are taken to be faster than the step. One calculator jumped between all these structures, which is the likely cause of any warning on its trajectory's energy.", "known_errors": ["Against 15 barriers of small molecules on Ru, Rh, Ir and NiAl, derived from measurements (three are those of functionals that match molecular beams, one of them RPBE), the mean absolute error was 0.41 eV (46% of the mean size) in rev-vdW-DF2, 0.50 (55%) in r²SCAN+rVV10, 0.35 (39%) in optB88-vdW and 0.16 (18%) in RPBE. On average rev-vdW-DF2 put the 7 from the gas 0.56 eV (77%) too low, the 5 splittings on the surface 0.29 eV (31%) too low and the 3 recombinations 0.28 eV (22%) too high. In rev-vdW-DF2, 29 differences between them of over 0.2 eV (0.87 on average) were 58% off, and 86% had the right sign. So rev-vdW-DF2 missed our pass mark (0.2 eV and 25%, with differences under 50% off and 85% right in sign). RPBE met it. Trends between faces are barely tested. No measured case had a halogen, a precursor or a large ligand, or was on Mo or a silicide.", "In all 26 whole reactions that were checked against tabulated enthalpies (of metal halides, carbonyls and RuO₄), all four methods put the way from the gaseous precursor to the film too far uphill, by a mean 1.6 to 1.9 eV a molecule (47% to 57% of the mean size). Their spread doesn't show this error, and how it's shared among the steps is unknown.", "A random 162 steps were searched again on PET-MAD alone, about three times as hard and from another seed. In rev-vdW-DF2 its top was over 0.1 eV lower (about 14% of a typical barrier) in 24, and that much higher in 11. Only 10 of the lower ones were converged saddles that lead to the products, and those were at most 0.5 eV lower.", "As a test of the program alone, VASP made r²SCAN+rVV10 single points on the same structures for 1099 steps of smaller fragments without spin. Its barriers differed from our DFT code's by a mean 0.004 eV (0.6% of their mean size), and by at most 0.03."], "outcome": "The top is a saddle that was converged on DFT's forces, with a negative curvature along its mode. DFT relaxations from its two sides gave the structures before and after it. Those could stop at 0.05 eV/Å, so either may be a shelf and no true minimum.", "top_above_the_reactants_eV": {"rev-vdW-DF2": 0.81, "r²SCAN+rVV10": 0.86, "optB88-vdW": 0.93, "RPBE": 0.75, "range": "0.18 eV, 21% of their mean size (0.12 eV without RPBE)"}, "reaction_energy_eV": {"rev-vdW-DF2": -0.14, "r²SCAN+rVV10": -0.29, "optB88-vdW": -0.06, "RPBE": 0.02, "range": "0.31 eV, 243% of their mean size (0.23 eV without RPBE)", "signs": "too near zero to tell"}, "rates": {"about": "By transition-state theory, at kT/h over the highest in free energy of the top and the two sides, with no tunnelling, diffusion or count of equivalent paths. Where two fragments meet, a constant is per site, and is to be multiplied by both coverages. The adsorbate's atoms vibrate harmonically on a rigid slab, with imaginary modes and those under 50 cm⁻¹ raised to that, which understates the entropy of what is loosely bound.", "°C": [200, 300, 400], "forward": {"rev-vdW-DF2_zero_point_change_to_the_top_eV": -0.17, "rev-vdW-DF2_prefactor_over_the_top_at_300_°C_per_s": "7.0e+12", "log10_rate_constant_per_s": {"rev-vdW-DF2": [5.9, 7.2, 8.1], "r²SCAN+rVV10": [5.4, 6.8, 7.7], "optB88-vdW": [4.7, 6.2, 7.2], "RPBE": [6.6, 7.7, 8.5], "range": [1.9, 1.5, 1.3], "range_without_RPBE": [1.2, 1.0, 0.9]}}, "backward": {"rev-vdW-DF2_zero_point_change_to_the_top_eV": -0.02, "rev-vdW-DF2_prefactor_over_the_top_at_300_°C_per_s": "6.1e+12", "log10_rate_constant_per_s": {"rev-vdW-DF2": [2.8, 4.6, 5.8], "r²SCAN+rVV10": [0.8, 2.9, 4.4], "optB88-vdW": [2.5, 4.3, 5.6], "RPBE": [5.2, 6.6, 7.5], "range": [4.4, 3.7, 3.1], "range_without_RPBE": [2.0, 1.7, 1.4]}}}, "in_rev-vdW-DF2": {"apart": {"Rh(hfac)*": "Rh to 4 Rh; O to 1 Rh (×2); C to 1 Rh (×2); C to 2 Rh", "Rh(CF3C(O)CC(CF3)O)*": "Rh to 4 Rh; O to 2 Rh (×2); C to 1 Rh (×2); C to 2 Rh", "H*": "H to 2 Rh"}, "along_the_path": {"before": {"eV_against_the_top_on_the_structures_mesh": -0.12, "parting_C4–H5_Å": 1.13, "bonded": "Rh to 4 Rh; C to 2 Rh; C to 1 Rh; O to 2 Rh"}, "top": {"eV_against_the_top_on_the_structures_mesh": 0.0, "parting_C4–H5_Å": 1.44, "bonded": "Rh to 4 Rh; C to 2 Rh; H to 1 Rh; C to 1 Rh; O to 2 Rh"}, "after": {"eV_against_the_top_on_the_structures_mesh": -0.75, "parting_C4–H5_Å": 3.06, "bonded": "Rh to 4 Rh; C to 2 Rh; H to 2 Rh; C to 1 Rh; O to 2 Rh"}}, "at_the_top": {"bonds_to_the_slab_Å": {"Rh1–Rh(s)": [2.53, 2.58, 2.59, 2.63], "C4–Rh(s)": [2.05, 2.14], "H5–Rh(s)": [1.72], "C6–Rh(s)": [2.22], "O7–Rh(s)": [2.1, 2.17]}, "own_bonds_Å": {"Rh1–O2": 2.06, "Rh1–C3": 2.12, "O2–C3": 1.3, "C3–C4": 1.51, "C4–C6": 1.47, "C6–O7": 1.35, "C6–C8": 1.53, "C8–F9": 1.35, "C8–F10": 1.35, "C8–F11": 1.35, "C3–C12": 1.55, "C12–F13": 1.36, "C12–F14": 1.35, "C12–F15": 1.36}, "bader_charge_e": -0.83, "bader_charges_e": {"Rh1": 0.28, "O2": -0.96, "C3": 0.68, "C4": -0.19, "C6": 0.56, "O7": -0.98, "C8": 1.77, "F9": -0.61, "F10": -0.64, "F11": -0.63, "C12": 1.75, "F13": -0.64, "F14": -0.61, "F15": -0.63}, "work_function_eV": {"clean": 5.37, "with_it": 5.72}, "d_band_centre_of_the_bonded_atoms_when_clean_eV": -1.69, "largest_move_of_a_slab_atom_Å": 0.22, "wavenumbers_cm-1": "746i 41 49 51 57 66 81 110 131 135 159 164 195 221 227 261 284 351 358 394 414 450 480 499 519 558 575 601 627 652 684 704 746 782 979 1057 1073 1080 1095 1111 1171 1191 1239 1296 1606", "structure_Å": "Rh1 0.00 0.00 1.76; O2 -1.08 0.83 3.31; C3 -0.48 1.83 2.72; C4 -1.27 2.60 1.69; H5 -0.23 3.53 1.32; C6 -2.52 3.33 1.94; O7 -3.73 2.83 1.63; C8 -2.61 4.25 3.17; F9 -2.86 3.52 4.27; F10 -3.60 5.17 3.05; F11 -1.45 4.92 3.37; C12 0.67 2.42 3.56; F13 1.32 3.45 2.96; F14 0.19 2.88 4.73; F15 1.59 1.47 3.83; Rh(s) -1.37 1.36 0.06; Rh(s) -1.37 -1.32 0.02; Rh(s) 1.38 1.38 0.00; Rh(s) 1.34 -1.31 0.06; Rh(s) -1.40 4.15 0.21; Rh(s) -4.06 1.36 0.06; Rh(s) -4.12 4.16 0.05"}}, "notes": ["Whatever has over nine atoms other than H is in a wider cell than the rest. Each energy is taken against its own cell's clean slab."], "doubts": ["Some of these results are doubtful; see the notes after them."], "notes_on_the_results": {"doubts": ["Rh(CF3C(O)CC(CF3)O)* has a ligand that touches its Rh only by another atom than the usual O, which is 3.32 Å away."]}, "run_times": ["a search for a fragment's poses with the learned potential PET-MAD (140 atoms): 1,819 s on 16 vCPUs (AMD EPYC).", "a search for a step's saddles with the learned potential PET-MAD, 2 runs (140 atoms): 1,581 to 1,833 s each on 16 vCPUs (AMD EPYC, Intel Xeon).", "rev-vdW-DF2 search for a saddle and its ends in our DFT code, with the learned potential PET-MAD choosing the steps, 4 runs (140 atoms): 1,342 to 11,553 s each on 16 vCPUs (AMD EPYC, Intel Xeon).", "rev-vdW-DF2 relaxation of a slab in our DFT code (125 atoms): 209 s on 16 vCPUs (Intel Xeon).", "a run of our DFT code that needed more memory, 2 runs (125 to 140 atoms): 391 to 912 s each on 16 vCPUs (Intel Xeon).", "rev-vdW-DF2 single point on a slab in our DFT code, with a search for lower electronic states, 2 runs (125 to 140 atoms): 388 to 1,073 s each on 32 vCPUs (AMD EPYC, Intel Xeon).", "r²SCAN+rVV10 single point on a slab in our DFT code, with a search for lower electronic states, 2 runs (125 to 140 atoms): 561 to 588 s each on 16 vCPUs (AMD EPYC, Intel Xeon).", "optB88-vdW single point on a slab in our DFT code, with a search for lower electronic states, 2 runs (125 to 140 atoms): 151 to 209 s each on 16 vCPUs (AMD EPYC).", "RPBE single point on a slab in our DFT code, with a search for lower electronic states, 2 runs (125 to 140 atoms): 285 to 476 s each on 16 vCPUs (Intel Xeon).", "rev-vdW-DF2 single point on a slab in our DFT code, with a search for lower electronic states (125 atoms): 210 s on 16 vCPUs (Intel Xeon).", "searches for saddles and their ends with a learned potential, and not DFT (140 atoms): 22 s on one shared H100.", "rev-vdW-DF2 force constants of an adsorbate by finite differences in our DFT code, 3 runs (140 atoms): 1,387 to 1,754 s each on 16 vCPUs (AMD EPYC)."]}